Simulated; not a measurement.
{"formula": "MgTi2S4", "space_group": "C2/m", "property": "magnetic ordering temperature, exchange couplings and magnons", "method": {"name": "r²SCAN linear response, with a classical Monte Carlo", "program": "The DFT code and UppASD 6.0.2"}, "notes": ["The spins are turned slightly, with all the electrons free to relax, and the energy is mapped on E = −Σ J e·e over pairs of unit vectors, so a positive J favours parallel spins.", "The model leaves out anisotropy, which can hold a collinear order against a small gain.", "The Curie–Weiss temperature is much rougher than an ordering temperature, and can have the wrong sign where couplings compete.", "A coupling's neighbours are the number of such pairs that an atom of its first site has, on average.", "The remaining notes are on the crystal's structure and ground state.", "Without a U, r²SCAN can turn an insulating sulfide or selenide with moments into a metal, as r²SCAN did GaV₄S₈ in our tests, though most such metals had no gap in HSE06 either.", "r²SCAN can give a metal moments that are too large, or that the real one lacks, and can choose the wrong order."], "caution": "Some of these results are doubtful; see the notes after them.", "structure": {"cell": {"a": 13.308, "b": 3.504, "c": 6.077, "beta": 114.9}, "sites": [["Mg", "2a", 0, 0, 0], ["Ti", "4i", 0.2592, 0, 0.2899], ["S", "4i", 0.1225, 0, 0.4588], ["S", "4i", 0.3597, 0, 0.0136]], "relaxed_in": "r²SCAN", "starting_structure": "a calculated one from the Alexandria database"}, "values": {"curie_temperature_K": null, "mean_field_temperature_K": 640, "curie_weiss_temperature_K": 636, "model_keeps_the_order": false, "magnon_bandwidth_meV": null, "mean_spins_with_what_they_induce_μB": {"Ti": 0.99}, "chief_couplings": [{"pair": "Ti–Ti", "distance_Å": 3.19, "neighbours": 2, "J_meV": 89.1}, {"pair": "Ti–Ti", "distance_Å": 3.5, "neighbours": 2, "J_meV": -1.7}, {"pair": "Ti–Ti", "distance_Å": 3.85, "neighbours": 2, "J_meV": 4.2}, {"pair": "Ti–Ti", "distance_Å": 5.89, "neighbours": 2, "J_meV": -8.0}, {"pair": "Ti–Ti", "distance_Å": 7.01, "neighbours": 2, "J_meV": 4.4}, {"pair": "Ti–Ti", "distance_Å": 7.01, "neighbours": 4, "J_meV": -1.0}, {"pair": "Ti–Ti", "distance_Å": 9.16, "neighbours": 2, "J_meV": -3.0}, {"pair": "Ti–Ti", "distance_Å": 9.16, "neighbours": 1, "J_meV": -0.1}]}, "ground_state": {"method": "r²SCAN", "program": "dft", "energy_above_hull_meV_per_atom": 35, "magnetic_order": "ferromagnetic", "kind_of_order_is_decided_in_this_method": false}, "notes_on_the_results": {"notes": ["In this calculation it is a metal.", "All of one atom's couplings add up to: Ti +164 meV. The model fades them out between 12 and 24 Å, and each sum is of the faded ones, though the chief couplings are given whole.", "Cooled in UppASD, the model ends in a spiral with a period of about 39 Å, 0.66 meV per spin below this order. That gain is 0.8% of the cooled state's energy. In that state the Ti–Ti pairs at 3.19 Å that are parallel in this order have a mean cosine of +0.96, and the Ti–Ti pairs at 5.89 Å that are parallel in this order have a mean cosine of +0.65.", "In a classical Monte Carlo (UppASD) the cooled state orders at 66 K, against 640 K in mean field. Since that state isn't the collinear order that was calculated, only the mean-field figure, which is nearly the same for both, is given as a value. Moments this small change their size as they turn, which the model leaves out, so the temperatures may be wrong by a factor of two or more.", "The response is on a k-mesh of 640 points, with a smearing of 0.1 eV.", "A metal's distant couplings converge slowly. In our test on 142 metals of up to 16 atoms, by the force theorem, a k-mesh 1.5 times as fine, with the couplings faded out by 36 Å, changed the mean-field temperature by a median 1%. It changed those stiffnesses and magnon speeds that we would give as values by a median 3%, and one in ten by over 14%, and it reversed the order's stability against small turns in 9 of the metals.", "The remaining notes are on the crystal's structure and ground state.", "Learned potentials relaxed some other structures of this formula and put them higher, and DFT didn't calculate them, so one may still be lower.", "The magnetic order is undecided, since the lowest states are too close to rank with confidence."]}, "run_times": {"this_property": ["r²SCAN single point (7 atoms, 135 k-points, spin-polarised, light settings): 6 s on 4 vCPUs (AMD EPYC).", "r²SCAN single point with exchange couplings (7 atoms, 640 k-points, spin-polarised): 3.6 min on 8 vCPUs (Intel Xeon).", "UppASD, classical Heisenberg Monte Carlo temperature scan with the model's ground state (2 spins and 882 couplings per cell, supercells of some thousands of spins): 1.8 h on 2 vCPUs (AMD EPYC).", "Together these used 4.0 vCPU-hours."]}}